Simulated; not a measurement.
{"formula": "CuAm2(SO4)2(TeO3)2", "space_group": "P-1", "property": "magnetic ground state among collinear orders", "method": {"name": "r²SCAN", "program": "dft", "known_error": "On compounds of Ce, Yb and the actinides in our tests, it told rightly whether a magnet has a net moment or is an antiferromagnet in 29 of 41, and gave moments to 30 of 43 that have no magnetic order."}, "notes": ["The moments are spins alone, and a site's is that within a sphere whose radius is about 0.4 of its atom's shortest bond.", "A label such as O4 counts that element's sites, in the structure's order.", "The values with spin–orbit coupling rest on a further run, with no atom moved and the spins started along c. All the others leave it out.", "Nearly all the compounds of Am from which the hull is built are copies of like elements' compounds, so a missing competing phase is likelier than usual.", "A partly filled 5f shell has several states in r²SCAN, and a calculation can end in one that is up to 0.1 eV per atom above the lowest, with another gap and another ranking of the magnetic orders. In our tests against measurement, r²SCAN bound trivalent americium too weakly, by about 0.8 eV for each Am atom, and tetravalent by 0.4. So it can make americium divalent where it really isn't.", "The moments on americium are the spins alone, without the orbital moment. In trivalent americium, the usual kind, the orbital moment cancels the spin, so americium may really have no moment.", "r²SCAN puts the filled 5f levels of americium too high and the empty ones too low, so the real gap may be much wider than r²SCAN's, as it was by 1.5 to 2 eV in our tests of three dioxides.", "The ground state's two gaps alone don't show whether spin–orbit coupling has inverted the bands.", "With spin–orbit coupling a gap in r²SCAN is usually too narrow, unless the bands are inverted, so it needn't be nearer the real one than the gap without."], "caution": "Some of these results are doubtful; see the notes after them.", "values": {"magnetic_order": "ferrimagnetic", "kind_of_order_is_decided_in_this_method": false, "net_moment_μB_per_formula_unit": 11.0, "magnetisation_T": 0.43, "site_moments_μB": {"Cu": -0.69, "Am": 5.47, "O4": -0.08, "O6": -0.08}, "with_spin_orbit": {"sizes_of_spin_moments_μB": {"Cu": 0.68, "Am": 5.3}, "net_spin_moment_μB_per_formula_unit": 10.69}, "without_it_on_the_same_k_points": {"sizes_of_spin_moments_μB": {"Cu": 0.69, "Am": 5.47}, "net_spin_moment_μB_per_formula_unit": 11.0}, "list_of_orders": [{"order": "spins opposed in all of the Am–Cu pairs at 3.44 Å, all of the Am–Am pairs at 3.90 Å, none at 4.32 Å and all of the Cu–Cu pairs at 5.23 Å", "energy_meV_per_magnetic_atom": -3.9}, {"order": "spins opposed in all of the Am–Cu pairs at 3.44 Å, all of the Am–Am pairs at 3.90 Å, all at 4.32 Å and all of the Cu–Cu pairs at 5.23 Å", "energy_meV_per_magnetic_atom": -3.5}, {"order": "the ground state's order (spins opposed in all of the Am–Cu pairs at 3.44 Å, none of the Am–Am pairs at 3.90 Å, none at 4.32 Å and none of the Cu–Cu pairs at 5.23 Å)", "energy_meV_per_magnetic_atom": -3.5}, {"order": "parallel spins", "energy_meV_per_magnetic_atom": 0}]}, "structure": {"cell": {"a": 5.228, "b": 8.063, "c": 8.289, "alpha": 61.44, "beta": 74.55, "gamma": 85.45}, "sites": [["Cu", "1a", 0, 0, 0], ["Am", "2i", 0.0664, 0.251, 0.5182], ["Te", "2i", 0.4923, 0.7322, 0.1497], ["S", "2i", 0.2577, 0.7463, 0.756], ["O", "2i", 0.1353, 0.7472, 0.9358], ["O", "2i", 0.1472, 0.5886, 0.7449], ["O", "2i", 0.1941, 0.9208, 0.5931], ["O", "2i", 0.2557, 0.9266, 0.1513], ["O", "2i", 0.267, 0.5622, 0.3865], ["O", "2i", 0.2672, 0.1841, 0.7656], ["O", "2i", 0.4528, 0.2678, 0.2699]], "relaxed_in": "r²SCAN", "starting_structure": "a guess, made by putting other elements into another crystal's structure, with its cell estimated from like compounds, by learned potentials and a fit to DFT's volumes"}, "ground_state": {"method": "r²SCAN", "program": "dft", "energy_above_hull_meV_per_atom": 0}, "notes_on_the_results": {"notes": ["By their coarse meshes of k-points, the list's energies can be several meV off.", "The magnetic order is undecided, since the lowest states are too close to rank with confidence. One of them has opposed spins and no net moment, and the values are for another. Spins are opposed in all of the Am–Cu pairs at 3.44 Å and in none of the Am–Am pairs at 3.90 Å.", "No state is clearly lower than this one, of those found from 14 collinear starts. The list's distances and energies, per Cu or Am atom, are from rougher runs with fewer k-points, on the structure relaxed from parallel spins. With the full k-points, and relaxed only where that promised a gain, this state lies 3.5 meV per Cu or Am atom below parallel spins. Relaxing this order promised next to no gain, so its structure is the one to which the parallel start relaxed. The gap depends on the order: in r²SCAN and on the same k-points, another state, with opposed spins and no net moment, has a gap that is 0.09 eV wider. The list leaves out further states, from −3.3 up."]}}